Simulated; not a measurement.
{"formula": "Zn2PtO4", "space_group": "Imma", "property": "lattice thermal conductivity", "of": {"temperature_K": 600}, "method": {"name": "the phonons' Boltzmann equation with three-phonon, four-phonon and isotope scattering, and wave-like tunnelling between branches, on forces from r²SCAN", "program": "The DFT code, phono3py 4.13 and FourPhonon 1.3, with our own scripts for the force constants", "known_error": "In our test of r²SCAN near 300 K on 44 crystals that are bonded in three dimensions, it lay typically 13% above single crystals' measured values and 50% above polycrystals', and one in ten was off by a factor of 2."}, "notes": ["The crystal is taken as perfectly ordered, and any mixing of its elements on one kind of site, as in a solid solution, would usually lower the conductivity, and greatly if their masses differ widely.", "The conductivity is a mean over directions, for the perfect lattice as it is at 0 K, whether or not that survives to this temperature.", "The force constants were fitted to the forces in 100 randomly displaced supercells, with Born charges found by perturbation theory with r²SCAN.", "The strongest bonds set the cubic forces' share, which says little of a loosely held atom.", "The carriers' medians are weighted by the heat that each mode carries, and that of the free path needn't be the product of the other two. These medians follow whichever modes still carry the heat, so more scattering can raise them.", "Branches are counted from the lowest at each wavevector.", "The phonons' mesh has 630 wavevectors, and a listed mode's share of the heat is that of all its equivalent wavevectors together. The modes nearest Γ also stand for the longer waves that the mesh misses, so their shares, and those of the lowest frequencies, depend on the mesh.", "Tunnelling between branches is in the conductivity, and is left out of the shares of the heat and of the medians.", "An element's sites are numbered in the order in which the structure lists them.", "Wavevectors q are in the reciprocal axes of the conventional cell.", "The values leave out spin–orbit coupling.", "The remaining notes are on the crystal's structure and ground state.", "The gap of an oxide of Zn, Cd, In or tetravalent Sn in r²SCAN is often half the real one."], "values": {"conductivity_W_per_m_K": 9.0, "conductivity_by_axis_W_per_m_K": {"a": 7.0, "b": 13, "c": 7.5}, "isotopically_pure_conductivity_W_per_m_K": 9.1, "conductivity_in_100_nm_grains_W_per_m_K": 5.4, "conductivity_by_axis_within_one_100_nm_grain_W_per_m_K": {"a": 4.4, "b": 7.8, "c": 4.0}, "frequency_below_which_heat_is_carried_in_100_nm_grains_cm-1": {"50%": 74, "90%": 231}, "percent_of_heat_by_the_lowest_three_branches_in_100_nm_grains": 71, "lattice_thermal_diffusivity_mm2_per_s": 2.6, "isochoric_heat_capacity_MJ_per_m3_K": 3.45, "heat_carriers": {"median_free_path_nm": 60, "median_speed_km_per_s": 2.8, "median_lifetime_ps": 19, "percent_of_heat_capacity_that_carries_half_the_heat": 0.63}, "frequency_below_which_heat_is_carried_cm-1": {"50%": 54, "90%": 160}, "percent_of_heat_by_frequency_cm-1": {"0 to 25": 14, "25 to 50": 31, "50 to 75": 24, "75 to 100": 13, "100 to 125": 6, "125 to 150": 2, "150 to 175": 2, "175 to 200": 1, "200 to 225": 1, "225 to 250": 1, "over 250": 5}, "percent_of_heat_by_branch": {"1": 24, "2": 42, "3": 17, "4": 4, "5": 1, "6": 1, "7 to 42": 12}, "modes_that_carry_the_most_heat": [{"branch": 2, "at": "q = (0, 0, 1/5)", "equivalent_wavevectors": 2, "frequency_cm-1": 22, "speed_km_per_s": 2.9, "lifetime_ps": 270, "percent_of_heat": 4.4}, {"branch": 2, "at": "q = (0, 1/7, 0)", "equivalent_wavevectors": 2, "frequency_cm-1": 23, "speed_km_per_s": 3.0, "lifetime_ps": 220, "percent_of_heat": 3.8}, {"branch": 3, "at": "q = (0, 1/7, 0)", "equivalent_wavevectors": 2, "frequency_cm-1": 49, "speed_km_per_s": 6.2, "lifetime_ps": 37, "percent_of_heat": 2.8}, {"branch": 2, "at": "q = (1/9, 1/7, 1/5)", "equivalent_wavevectors": 8, "frequency_cm-1": 38, "speed_km_per_s": 3.0, "lifetime_ps": 47, "percent_of_heat": 2.5}, {"branch": 2, "at": "q = (1/9, 0, 1/5)", "equivalent_wavevectors": 4, "frequency_cm-1": 26, "speed_km_per_s": 2.6, "lifetime_ps": 110, "percent_of_heat": 2.3}, {"branch": 1, "at": "q = (1/9, 1/7, 0)", "equivalent_wavevectors": 4, "frequency_cm-1": 28, "speed_km_per_s": 2.8, "lifetime_ps": 89, "percent_of_heat": 2.2}, {"branch": 3, "at": "q = (1/9, 1/7, 0)", "equivalent_wavevectors": 4, "frequency_cm-1": 55, "speed_km_per_s": 5.7, "lifetime_ps": 21, "percent_of_heat": 2.1}, {"branch": 2, "at": "q = (1/9, 1/7, 0)", "equivalent_wavevectors": 4, "frequency_cm-1": 31, "speed_km_per_s": 3.2, "lifetime_ps": 58, "percent_of_heat": 1.9}], "heat_capacity_weighted_anharmonic_linewidth_percent_of_frequency": 3.2, "cubic_forces_at_classical_thermal_displacements_percent_of_harmonic": 21, "four_phonon_percent_of_heat_carrying_phonons_scattering": 12, "tunnelling_percent_of_conductivity": 5}, "structure": {"cell": {"a": 5.882, "b": 6.129, "c": 8.672}, "sites": [["Zn", "4c", 0.25, 0.25, 0.25], ["Zn", "4e", 0, 0.25, 0.6487], ["Pt", "4a", 0, 0, 0], ["O", "8h", 0, 0.0183, 0.233], ["O", "8i", 0.2271, 0.25, 0.9989]], "relaxed_in": "r²SCAN", "starting_structure": "a calculated one from the Materials Project"}, "ground_state": {"method": "r²SCAN", "program": "dft", "energy_above_hull_meV_per_atom": 13, "magnetic_order": "none"}, "notes_on_the_results": {"notes": ["The conductivity would be 14% higher without four-phonon scattering, and unchanged in the relaxation-time approximation.", "Our own correction for the longest sound waves, which phono3py's mesh samples poorly, gives 15% of the conductivity.", "The grains' walls are taken to scatter every phonon. The conductivity in grains includes 0.48 W/(m K) of tunnelling, which was calculated again with the walls' scattering added to the modes' widths. The values by axis within one grain include tunnelling.", "Tunnelling isn't calculated again for the mean values without four-phonon scattering and with one isotope of each element, but is held at 0.48 W/(m K).", "By the fitted force constants, the lowest optical mode at Γ is 96 cm⁻¹, with 84% of its kinetic energy on Zn (83% on Zn1) and 13% on Pt; and the lowest mode of the waves that double the cell, at q = (1/2, 0, 1/2), is 62 cm⁻¹, with 61% of its kinetic energy on Pt, 24% on Zn (13% on Zn1 and 11% on Zn2) and 15% on O. A mode can be low because its atoms are heavy, so these shares needn't show which atom is held most loosely.", "A separate calculation of its harmonic spectrum, by frozen waves, found no imaginary mode at its own wavevectors.", "The remaining notes are on the crystal's structure and ground state.", "The crystal lies 13 meV per atom above another structure of this formula, one built by analogy with a form of Zn₂TiO₄, in space group P4_322."]}, "run_times": {"this_property": ["Drawing of randomly displaced supercells: 2 s on 4 vCPUs (AMD EPYC).", "r²SCAN single point, 88 runs: from 7 s (70 atoms, 6 k-points) to 42 s (70 atoms, 2×2×2 k-mesh) on 16 vCPUs, summing to 19 min.", "r²SCAN single point, 16 runs (42 atoms, 12 k-points): 15 to 21 s each on 4 vCPUs (AMD EPYC), summing to 4.6 min.", "r²SCAN DFPT permittivity and Born charges with their ground state (14 atoms, 144 k-points, further k-points of its own for the field's response): 36 s on 16 vCPUs (AMD EPYC).", "phono3py and FourPhonon, phonon Boltzmann transport with three-phonon scattering and randomly sampled four-phonon processes, after a fit of force constants to given forces (14 atoms, 630 three-phonon q-points): 3.5 min on 16 vCPUs (Intel Xeon).", "Together these used 6.5 vCPU-hours."]}}